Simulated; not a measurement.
{"formula": "C4H9B5La2O15", "space_group": "Cc", "property": "relaxed structure and formation energy", "method": {"name": "r²SCAN+rVV10", "program": "dft", "known_error": "On molecular and organic crystals with hydrogen in our tests, none with a Hubbard U, it put 14 formation energies 0.1 eV per atom below their measured enthalpies, and made volumes 5% too small, on average. Its competing phases and elements may have used any of our builds. Put on one zero, their energies agreed within 0.13 meV per atom in nine of ten, but about one magnetic run in fifty ended in another state."}, "notes": ["The hull is built from a list of measured and predicted phases of these elements, in the same method. Most of those were relaxed by a learned potential and then loosely by DFT, which in a few left the potential's cell as it was.", "The formation energy leaves out zero-point energy, which matters with so much hydrogen.", "An organic compound can lie far above the hull and still keep, since its bonds change only over high barriers.", "The groups are judged by their atoms' distances, and leave out bonds to metals.", "A label such as La1 counts that element's sites, in the structure's order.", "Our list of phases has no other structure of this formula, so none was compared.", "The gap in r²SCAN+rVV10 is typically 20 to 30% too narrow, by our tests."], "structure": {"cell": {"a": 10.65, "b": 19.96, "c": 6.47, "beta": 90.55}, "sites": [["La", "4a", 0.0101, 0.0686, 0.0017], ["La", "4a", 0.2372, 0.2667, 0.3321], ["H", "4a", 0.0862, 0.4212, 0.0931], ["H", "4a", 0.148, 0.5009, 0.0214], ["H", "4a", 0.2036, 0.4273, 0.9012], ["H", "4a", 0.2785, 0.051, 0.4773], ["H", "4a", 0.3127, 0.0629, 0.7031], ["H", "4a", 0.3915, 0.1493, 0.5212], ["H", "4a", 0.4648, 0.1692, 1.0671], ["H", "4a", 0.4724, 0.0901, 0.9344], ["H", "4a", 0.4629, 0.0932, 0.2074], ["B", "4a", -0.0004, 0.2584, 0.037], ["B", "4a", 0.0057, 0.1938, 0.6954], ["B", "4a", 0.0297, 0.0966, 0.4577], ["B", "4a", 0.1783, 0.2725, 0.8004], ["B", "4a", 0.4112, 0.2999, 0.8469], ["C", "4a", 0.17, 0.4482, 0.0471], ["C", "4a", 0.2741, 0.4419, 0.2029], ["C", "4a", 0.292, 0.1145, 0.0538], ["C", "4a", 0.4327, 0.1175, 0.0638], ["O", "4a", 0.0032, 0.2458, 0.2559], ["O", "4a", 0.0462, 0.1241, 0.6523], ["O", "4a", 0.0818, 0.0392, 0.3931], ["O", "4a", 0.1129, 0.238, 0.6511], ["O", "4a", 0.1282, 0.2849, 0.9892], ["O", "4a", 0.2419, 0.0684, 0.9475], ["O", "4a", 0.2238, 0.1557, 0.1513], ["O", "4a", 0.2722, 0.3957, 0.3379], ["O", "4a", 0.2912, 0.295, 0.7355], ["O", "4a", 0.3465, 0.068, 0.5637], ["O", "4a", 0.3649, 0.483, 0.1984], ["O", "4a", 0.3983, 0.2875, 0.0673], ["O", "4a", 0.4019, 0.1954, 0.4681], ["O", "4a", 0.4541, 0.3697, 0.817], ["O", "4a", 0.4741, 0.3033, 0.4142]], "relaxed_in": "r²SCAN+rVV10", "before_relaxation": {"source": "a calculated one from the Materials Project", "space_group": "Cc", "cell": {"a": 10.898, "b": 20.358, "c": 6.538, "beta": 90.27}, "sites": [["La", "4a", 0, 0.0678, 0], ["La", "4a", 0.2467, 0.2625, 0.3299], ["H", "4a", 0.0926, 0.4057, 0.0922], ["H", "4a", 0.117, 0.4924, 0.0939], ["H", "4a", 0.1949, 0.4429, 0.9128], ["H", "4a", 0.2797, 0.0577, 0.4808], ["H", "4a", 0.312, 0.0596, 0.7093], ["H", "4a", 0.4022, 0.1528, 0.5355], ["H", "4a", 0.4564, 0.1597, 0.9919], ["H", "4a", 0.4592, 0.0716, 0.9618], ["H", "4a", 0.4605, 0.109, 0.2108], ["B", "4a", 0.0087, 0.256, 0.0352], ["B", "4a", 0.0102, 0.1929, 0.6921], ["B", "4a", 0.0197, 0.0961, 0.4541], ["B", "4a", 0.1859, 0.267, 0.7979], ["B", "4a", 0.4156, 0.2979, 0.8454], ["C", "4a", 0.1607, 0.4444, 0.0704], ["C", "4a", 0.2675, 0.4378, 0.2147], ["C", "4a", 0.2868, 0.112, 0.0602], ["C", "4a", 0.4249, 0.1125, 0.0541], ["O", "4a", 0.0117, 0.2439, 0.2534], ["O", "4a", 0.0405, 0.1225, 0.6481], ["O", "4a", 0.0641, 0.0378, 0.3892], ["O", "4a", 0.1214, 0.2332, 0.6484], ["O", "4a", 0.1369, 0.2797, 0.9866], ["O", "4a", 0.2291, 0.0685, 0.957], ["O", "4a", 0.2287, 0.1543, 0.1672], ["O", "4a", 0.2722, 0.3904, 0.3439], ["O", "4a", 0.2983, 0.288, 0.7355], ["O", "4a", 0.347, 0.0693, 0.5736], ["O", "4a", 0.3534, 0.4806, 0.2096], ["O", "4a", 0.4059, 0.2853, 0.0661], ["O", "4a", 0.415, 0.196, 0.4685], ["O", "4a", 0.449, 0.3685, 0.8138], ["O", "4a", 0.4792, 0.3039, 0.4107]]}}, "values": {"formation_energy_eV_per_atom": -1.917, "energy_above_hull_meV_per_atom": 41, "cohesive_energy_eV_per_atom": 5.76, "band_gap_eV": 5.14, "gap_is_direct": false, "least_direct_gap_eV": 5.21, "density_g_per_cm3": 3.04, "volume_Å3_per_atom": 9.82, "magnetic_order": "none", "covalent_groups_of_non_metals_per_formula_unit": {"C2H3O2": 2, "H2O": 1}, "dimensions_of_bonding": 3, "is_polar": true, "nearest_neighbours_Å": {"H–O": 0.97, "H–C": 1.09, "C–O": 1.26, "B–O": 1.34, "La–O": 2.39}, "neighbours": {"La1": "10 O at 2.39 to 3.02 Å", "La2": "9 O at 2.42 to 2.73 Å", "H1, H2, H3, H7, H8 and H9": "1 C at 1.09 to 1.10 Å", "H4": "1 O at 0.97 Å, facing 1 O at 2.17 Å (O–H···O 153°)", "H5": "1 O at 0.98 Å, facing 1 O at 1.76 Å (O–H···O 170°)", "H6": "1 O at 0.99 Å, facing 1 O at 1.72 Å (O–H···O 166°)", "B1, B2 and B5": "4 O at 1.44 to 1.50 Å", "B3 and B4": "3 O at 1.34 to 1.38 Å", "C1 and C4": "3 H at 1.09 to 1.10 Å and 1 C at 1.50 Å", "C2 and C3": "2 O at 1.26 to 1.27 Å (120° apart) and 1 C at 1.50 Å", "O1, O2, O4, O5, O9, O12 and O14": "2 B at 1.35 to 1.50 Å (116 to 130° apart) and 1 La at 2.46 to 2.73 Å", "O3": "1 B at 1.34 Å and 2 La at 2.39 and 2.70 Å", "O6": "1 C at 1.26 Å and 1 La at 2.50 Å", "O7": "1 C at 1.27 Å and 2 La at 2.51 and 3.02 Å", "O8 and O11": "1 C at 1.27 Å and 2 La at 2.60 to 2.83 Å", "O10": "2 H at 0.97 and 0.98 Å (102° apart)", "O13": "1 H at 0.99 Å, 1 B at 1.46 Å and 1 La at 2.42 Å", "O15": "2 B at 1.46 and 1.49 Å (120° apart) and 2 La at 2.64 and 2.68 Å"}, "shortest_distances_of_other_pairs_Å": {"La–B": 3.01, "La–C": 3.15}, "lowest_mixture_of_other_formulas": [{"formula": "La2B6O10(OH)4·H2O", "space_group": "C2/c", "share_of_atoms": 0.621, "formation_energy_eV_per_atom": -2.43, "structure_is_by_analogy": true}, {"formula": "H2O", "space_group": "R-3", "share_of_atoms": 0.193, "formation_energy_eV_per_atom": -1.067, "structure_is_from": "the Materials Project"}, {"formula": "C", "share_of_atoms": 0.114}, {"formula": "LaBO3", "space_group": "Pnma", "share_of_atoms": 0.071, "formation_energy_eV_per_atom": -3.39, "structure_is_from": "the Materials Project"}], "energy_above_that_mixture_meV_per_atom": 41}, "measured": ["Measured at an unlisted temperature: a = 10.770 Å, b = 20.147 Å, c = 6.473 Å and β = 90.58° (Yang et al., Inorganic Chemistry, 2015; COD 4344002). The relaxed volume is 2.1% smaller. In the measured cell, the relaxed fractional coordinates put every atom but H within 0.19 Å of its measured place, and every H within 0.62 Å. A measured place of H is often rough, above all where it was found with X-rays, which hardly see H and put it too near the atom that it is bonded to.", "Measured: volume 10.03 Å³/atom (293 K, diffraction)."], "notes_on_the_results": {"notes": ["DFT reaches this structure both by itself and after a learned potential has taken the relaxation's first steps. No distortion of lower symmetry was looked for, except any that an order of spins or orbitals brings, so the crystal may be unstable against one.", "Through its 10 O, La1 shares edges with 3 La and 2 B, and corners with 1 La and 4 B. Through its 9 O, La2 shares edges with 1 La and 4 B, and corners with 1 La and 5 B. Through its 3 to 4 O, each B shares edges with 0 to 2 La, and corners with 1 to 4 La and 2 to 4 B (B–O–B 116 to 130°). That count leaves out C.", "The formation energy is relative to double hcp La, H₂ molecules, α-rhombohedral B, graphite and O₂ molecules.", "No moments survive from a start with parallel spins.", "The band gap is indirect, from Γ to a point near k = (0.07, 0.33, 0.43). The least direct gap lies at Γ. Here k is in the reciprocal axes of the conventional cell."]}, "run_times": {"relaxation_and_ground_state": ["The learned potential PET-MAD, first guess at the structure, which DFT may not use (70 atoms): 51 s on 4 vCPUs (AMD EPYC).", "r²SCAN+rVV10 single point, 2 runs (70 atoms, 16 k-points, spin-polarised): 16 to 25 s each on 16 vCPUs.", "r²SCAN+rVV10 relaxation, 3 runs (70 atoms): from 42 s (9 k-points, 15 steps) to 87 s (16 k-points, 11 steps) on 16 vCPUs (Intel Xeon), summing to 3.2 min.", "r²SCAN+rVV10 single point with band energies, 2 runs (70 atoms, 16 k-points): 29 s (bands at 35 k-points) and 59 s (bands at 61 k-points) on 16 vCPUs.", "Together these used 90 vCPU-minutes."]}}